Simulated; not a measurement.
{"material": "A free film of polar orthorhombic (Pca2₁) ZrO2 with (110) faces, 12 layers of cations thick, at its crystal's own lattice, bare", "series": ["A free film of polar orthorhombic (Pca2₁) ZrO2 with (110) faces, at its crystal's own lattice, bare. What changes is the thickness.", "A free film of a compound in the phase polar orthorhombic (Pca2₁) with (110) faces, 12 layers of cations thick, at its crystal's own lattice, bare. What changes is the compound.", "A free film of ZrO2 with faces that come from the fluorite cube's {110}, 12 layers of cations thick, at its crystal's own lattice, bare. What changes is the phase and its face."], "method": "Plane-wave PAW DFT in VASP 6.6.1, with static nuclei and a 600 eV cutoff, on a neutral periodic film of Zr24O48 with 14 Å of vacuum and a dipole correction. It was cut from the crystal's r²SCAN+rVV10 structure (indexed on a cell of 5.273, 5.062 and 5.085 Å at 90.0°, 90.0° and 90.0°), with a face of 5.085 × 7.310 Å at 90.0°. Energies are on a 2×1 k-mesh that is shifted off Γ. Levels are on a 2×2 one with Γ, which can miss a band's edge, and so are HSE06's energies, as differences from r²SCAN+rVV10's. One-shot HSE06 is HSE06's energy and levels on r²SCAN+rVV10's orbitals, without self-consistency. There is no vibrational energy, substrate or electrode. The learned potential PET-MAD, with an electrostatic term of ours, relaxed 237 arrangements of a face on 1 cut between the layers of cations, with the inside held, and then 18 whole films. It also relaxed 4 starts made from the forms that like films take at another thickness or strain, in a smaller cell or in a like compound. With steps from PET-MAD, r²SCAN+rVV10 relaxed 1 structure. No larger cell was searched, and no other phase unless this film or a like one fell into it. Every atom was free, with no symmetry. The other functionals' values are single points on that structure and on its crystal's. By our own marks, a film keeps its phase if at most a twentieth of its middle layers' bonds break, as few are new, and as vectors they lie within 0.35 Å of the crystal's on average. A bond that moves by over 1.2 Å counts as broken.", "known_errors": ["r²SCAN+rVV10's bare surface energies, as means over Wulff shapes, against 17 measured on oxides, nearly all by calorimetry on powders: 28% off on average (our mark is 25%), and 7 are too large in size; the changes between them are 79% off (mark 50%), and 37 of 49 go the right way. This missed our marks. The measurements disagree too: monoclinic ZrO2 has 3.45 J/m² by its heat of solution (Radha et al., 2009), and 1.93 by that of adsorbing water (Drazin and Castro, 2015).", "r²SCAN+rVV10's shifts of the outer atoms, against 18 from diffraction on TiO2, Al2O3, MgO and ZnO: 64% off on average (our mark is 40%), and 12 are too large in size; 16 of 18 have the right sign. This missed our marks.", "The crystals' ionisation energies in HSE06, one-shot or self-consistent, against 9 from photoemission on oxides and GaN: 7% off on average (our mark is 10%), and 3 are too large in size; the changes between them are 71% off (mark 50%), and 24 of 27 go the right way. This missed our marks.", "A search with twice the effort, from another seed, found a lower form, by over 0.02 J/m², in 0 of 40 bare films that keep their phase. The largest gain was 0.00 J/m², or 0% of their mean surface energy.", "The records give the forms so found, but a film with no such start may have missed as much.", "In PBEsol, Quantum ESPRESSO's energies for each area differ from VASP's by 1.1% on average, in 82 of our bare films.", "On average over the 319 of our bare ZrO2 films that had both, one-shot HSE06 differs from self-consistent HSE06 by 0.2% in the energy for each area, +0.05 eV (+0.6%) in the ionisation energy and +0.12 eV (+2.4%) in the gap."], "thickness_at_the_crystal's_density_nm": 2.19, "r²SCAN+rVV10_phase": "Of the 78 bonds that its middle has as cut, it has broken 0, and it has made 0 new. As vectors they lie 0.02 Å from the crystal's. The coordination there is 6.8. So it keeps its phase.", "energies": {"about": "The film's energy over that of its crystal, for the area of its two faces, so it's their mean.", "surface_energy_J_per_m2": {"r²SCAN+rVV10": 1.889, "r²SCAN": 1.656, "PBEsol": 1.53, "LDA": 1.726, "one-shot HSE06": 1.533, "spread_as_percent_of_the_main_value": 19}, "the_compound's_usual_phase": "monoclinic (P2₁/c)", "the_film's_energy_over_that_phase's_crystal_meV_per_cation": {"r²SCAN+rVV10": 399.9, "r²SCAN": 370.1, "PBEsol": 348.0, "LDA": 373.8, "one-shot HSE06": 358.8}, "its_own_crystal's_part_of_that_meV_per_cation": {"r²SCAN+rVV10": 34.8, "r²SCAN": 50.0, "PBEsol": 52.3, "LDA": 40.1, "one-shot HSE06": 62.4}}, "r²SCAN+rVV10_stress": {"about": "The film's stress beyond its crystal's, as the mean of its two faces. It's positive where a face would shrink, and x is along the cell's first axis.", "surface_stress_N_per_m": {"xx": -2.26, "yy": 0.81, "xy": -0.02}}, "r²SCAN+rVV10_polarisation": {"cations'_mean_shift_against_the_anions_along_x_y_and_the_normal_A": {"in_the_crystal": [-0.289, 0.0, 0.0], "in_the_film's_middle": [-0.288, 0.0, 0.0]}, "about_that_shift": "The film's is the crystal's, plus the mean change in each middle cation's offset from the centre of the 8 anions that are its nearest in the unstrained crystal.", "that_shift_in_the_middle_along_the_crystal's_as_percent_of_it": 100}, "levels_eV": {"the_top's_vacuum_over_the_bottom's": {"r²SCAN+rVV10": 0.01, "r²SCAN": 0.01, "PBEsol": 0.01, "LDA": 0.01}, "about_the_edges": "Against the vacuum beside each face. The film's own edges are its last filled and first empty levels, wherever in the film they lie. The crystal's edges are those of the bulk, placed by the mean potential at the middle layers' cations, so they leave out surface states and confinement.", "the_film's_own_edges": {"r²SCAN+rVV10": {"top": {"ionisation_energy": 5.82, "electron_affinity": 1.84}, "bottom": {"ionisation_energy": 5.82, "electron_affinity": 1.84}, "gap": 3.98}, "one-shot HSE06": {"top": {"ionisation_energy": 6.56, "electron_affinity": 1.39}, "bottom": {"ionisation_energy": 6.57, "electron_affinity": 1.4}, "gap": 5.17}}, "the_crystal's_edges": {"r²SCAN+rVV10": {"top": {"ionisation_energy": 6.11, "electron_affinity": 1.73}, "bottom": {"ionisation_energy": 6.11, "electron_affinity": 1.73}, "gap": 4.38}, "one-shot HSE06": {"top": {"ionisation_energy": 6.86, "electron_affinity": 1.25}, "bottom": {"ionisation_energy": 6.86, "electron_affinity": 1.25}, "gap": 5.61}}}, "r²SCAN+rVV10_structure": {"about": "Coordinations are Hoppe's effective ones, with their weighted bond lengths. An anion's charge is Bader's, with its hydrogens'. A face's anions are those down to 1.2 Å under its outer layer of cations.", "space_group_within_0.05_A": "P2_1", "its_cut_leaves_two_like_faces": true, "the_crystal": {"coordination": 6.8, "bond_A": 2.148, "bader_charge_e": 2.68, "anions": ["4 O on 3 cations at 2.12 Å, -1.33 e", "4 O on 4 cations at 2.19 Å, -1.35 e"]}, "layers_of_cations_from_the_top": {"coordination": [5.2, 6.6, 6.8, 6.8, 6.8, 6.8, 6.8, 6.8, 6.8, 6.8, 6.6, 5.2], "bond_A": [2.075, 2.143, 2.144, 2.148, 2.148, 2.148, 2.148, 2.148, 2.148, 2.144, 2.143, 2.075], "bader_charge_e": [2.59, 2.67, 2.68, 2.68, 2.68, 2.68, 2.68, 2.68, 2.68, 2.68, 2.67, 2.59]}, "spacings_between_them_A": [1.329, 2.207, 1.528, 2.088, 1.583, 2.066, 1.583, 2.088, 1.528, 2.207, 1.328], "their_changes_from_the_crystal's_percent": [-17.0, 7.6, -4.6, 1.8, -1.1, 0.7, -1.1, 1.8, -4.6, 7.6, -17.0], "each_face's_anions_and_any_foreign_ones_inside": {"top": ["1 O on 2 cations at 2.01 Å, -1.26 e", "4 O on 3 cations at 2.12 Å, -1.32 e"], "bottom": ["1 O on 2 cations at 2.01 Å, -1.26 e", "4 O on 3 cations at 2.12 Å, -1.32 e"]}, "cell_A": [[5.085, 0.0, 0.0], [0.0, 7.31, 0.0], [0.0, 0.0, 34.4]], "fractional_positions": {"O": "0.5080 0.5663 0.7971; 0.0694 0.1675 0.7961; 0.9903 0.5505 0.7911; 0.5774 0.0452 0.7813; 0.0965 0.8387 0.7578; 0.4963 0.3364 0.7360; 0.5970 0.7297 0.7326; 0.9924 0.3260 0.7323; 0.4972 0.0435 0.6924; 0.1060 0.6481 0.6911; 0.9962 0.0284 0.6881; 0.6069 0.5282 0.6661; 0.1061 0.3215 0.6523; 0.4985 0.8231 0.6299; 0.6069 0.1992 0.6276; 0.9984 0.8041 0.6267; 0.4983 0.5246 0.5856; 0.1095 0.1284 0.5848; 0.9982 0.5069 0.5818; 0.6110 0.0071 0.5593; 0.1099 0.8012 0.5464; 0.4989 0.3018 0.5243; 0.6095 0.6790 0.5214; 0.9985 0.2831 0.5206; 0.4986 0.0046 0.4793; 0.1095 0.6087 0.4785; 0.9989 0.9860 0.4756; 0.6101 0.4866 0.4534; 0.1109 0.2807 0.4405; 0.4983 0.7809 0.4181; 0.6096 0.1594 0.4151; 0.9983 0.7633 0.4143; 0.4987 0.4837 0.3732; 0.1072 0.0887 0.3724; 0.9987 0.4648 0.3700; 0.6066 0.9664 0.3475; 0.1070 0.7596 0.3338; 0.4965 0.2595 0.3118; 0.6062 0.6398 0.3088; 0.9974 0.2445 0.3075; 0.4927 0.9621 0.2676; 0.0971 0.5580 0.2673; 0.9966 0.9516 0.2639; 0.5968 0.4493 0.2421; 0.0767 0.2427 0.2186; 0.4903 0.7375 0.2088; 0.5690 0.1209 0.2038; 0.0079 0.7215 0.2029", "Zr": "0.7416 0.7831 0.7844; 0.7607 0.3213 0.7834; 0.2465 0.5680 0.7455; 0.2420 0.0907 0.7450; 0.7415 0.2769 0.6834; 0.7502 0.8005 0.6788; 0.2460 0.0529 0.6385; 0.2467 0.5682 0.6348; 0.7465 0.7593 0.5777; 0.7481 0.2764 0.5743; 0.2474 0.5316 0.5318; 0.2474 0.0483 0.5282; 0.7474 0.2394 0.4718; 0.7474 0.7562 0.4681; 0.2482 0.0114 0.4256; 0.2466 0.5284 0.4222; 0.7469 0.7196 0.3651; 0.7461 0.2350 0.3614; 0.2506 0.4875 0.3211; 0.2417 0.0110 0.3166; 0.7423 0.1973 0.2550; 0.7467 0.7200 0.2543; 0.2609 0.9668 0.2165; 0.2418 0.5046 0.2155"}}, "run_times": ["a crystal's r²SCAN+rVV10 relaxation in VASP, with steps from PET-MAD, 2 runs (12 atoms): 274 to 1,361 s each on 16 vCPUs (AMD EPYC).", "a search of the faces with the learned potential PET-MAD, 2 runs (72 atoms): 125 to 250 s each on 16 vCPUs (AMD EPYC, Intel Xeon).", "a film's r²SCAN+rVV10 relaxation in VASP, with steps from PET-MAD (72 atoms): 630 s on 16 vCPUs (AMD EPYC).", "relaxations with the learned potential PET-MAD, 2 runs (72 atoms): 39 to 76 s each on 8 vCPUs (AMD EPYC).", "a film's single points in VASP, in r²SCAN+rVV10, r²SCAN, PBEsol and the LDA, with Bader's charges by critic2 (72 atoms): 1,170 s on 16 vCPUs (AMD EPYC).", "a film's one-shot HSE06 single point in VASP, after one in r²SCAN+rVV10 (72 atoms): 1,893 s on 16 vCPUs (AMD EPYC).", "a crystal's single points in VASP, in r²SCAN+rVV10, r²SCAN, PBEsol and the LDA, with Bader's charges by critic2 (12 atoms): 159 s on 8 vCPUs (AMD EPYC).", "a crystal's one-shot HSE06 single point in VASP, after one in r²SCAN+rVV10, 3 runs (12 atoms): 171 to 278 s each on 8 vCPUs (AMD EPYC).", "a crystal's single points in VASP, in r²SCAN+rVV10, r²SCAN, PBEsol and the LDA, with Bader's charges by critic2, 2 runs (12 atoms): 179 to 240 s each on 16 vCPUs (AMD EPYC)."]}